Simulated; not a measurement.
{"formula": "LaNi2Zn5", "space_group": "Immm", "property": "optical response and colour of a metal", "method": {"name": "r²SCAN", "program": "dft", "known_error": "In our tests on 21 metals, its reflectance near 633 nm missed the measured one by 4 percentage points in the median, but by 19 to 28 in copper, TiN and AuAl₂, and in an earlier test by 38 in VN."}, "notes": ["The spectrum is that of independent particles, without local fields or spin–orbit coupling. The free electrons' damping isn't calculated, but taken as 0.1 eV. The transitions between bands are smeared by 0.1 eV, and their lifetimes, which would smooth peaks and dips, are left out.", "A reflectance is a flat surface's at normal incidence, and the colour is that of its mirror reflection in daylight. They and ε are means over polarisations. The film is free-standing and has that mean ε, and the sunlight is AM1.5G. The sphere is far smaller than the wavelength, and a value for a range is a mean over photon energy.", "r²SCAN misplaces the f levels of La, so the transitions from or to them are unreliable.", "The lowest plasmon is taken as the first energy at which ε₁ rises through zero with an ε₂ under 2, or under 5 if that zero is sharp. The strongest peak of energy loss can lie far higher. Over 8 eV ε₁ often grazes zero, so the plasmon can be many eV wide, and another zero could have counted. Its energy hasn't been tested against measurement."], "structure": {"cell": {"a": 3.895, "b": 7.152, "c": 9.329}, "sites": [["La", "2a", 0, 0, 0], ["Ni", "4j", 0.5, 0, 0.2455], ["Zn", "2d", 0.5, 0, 0.5], ["Zn", "8l", 0, 0.1815, 0.3427]], "relaxed_in": "r²SCAN", "starting_structure": "a calculated one from the Alexandria database"}, "values": {"unscreened_plasma_energy_of_free_electrons_eV": 5.08, "least_unscreened_plasma_energy_over_polarisations_eV": 4.24, "polarisation_of_plasmon_and_onset": "along a", "lowest_plasmon_eV": 12.98, "interband_onset_eV": null, "reflectance_percent": {"450 nm": 57, "550 nm": 59, "633 nm": 67, "650 nm": 68}, "permittivity_at_633_nm": {"ε1": -11, "ε2": 14}, "interband_ε2": {"0.5 eV": 100, "0.75 eV": 69, "1 eV": 57, "1.25 eV": 33, "1.5 eV": 23, "2 eV": 13, "3 eV": 11, "5 eV": 6.1}, "plasmonic_quality_−ε1/ε2_at_633_nm": 0.79, "colour_CIELAB": {"L*": 82, "a*": 4, "b*": 3, "C*": 5}, "sunlight_absorbed_by_an_opaque_piece_percent": 30, "daylight_through_a_10_nm_film_percent": 30, "width_of_hyperbolic_range_eV": 0.0, "absorption_of_a_small_sphere_in_water_um2_per_um3": {"400 to 700 nm": 19, "700 to 1350 nm": 3.3}, "mean_interband_ε2_from_800_to_2500_nm": 53}, "ground_state": {"method": "r²SCAN", "program": "dft", "energy_above_hull_meV_per_atom": 54, "magnetic_order": "none"}, "notes_on_the_results": {"notes": ["The free electrons' plasma energy is 5.08 eV (5.8 along a, 4.2 along b and 5.0 along c). The plasmon is given for light polarised along a, where the crystal conducts best. With the transitions between bands, the lowest plasmon lies at 12.98 eV, where that polarisation's ε₁ rises through zero and ε₂, with the free electrons' part, is 0.86.", "For light polarised along a, the ε₂ of the transitions between bands is already over 1 at 0.3 eV, the lowest energy that is looked at, so no onset is given. A clear window, in which it stays under 1 just above the plasmon, is looked for only where the plasmon lies under 5 eV.", "At 633 nm, by axis, ε is −15 + 14i along a, −8.4 + 14i along b and −9.0 + 12i along c. Depending on the polarisation, it reflects 73% along a, 63% along b and 64% along c, a contrast of 10 points.", "The absorption of a small sphere of it in water has no strong, clear peak between 0.5 and 5 eV, but rises to 89 μm² per μm³ by 5 eV. The sphere's plasmon needs ε₁ near −3.5 and a small ε₂."]}, "run_times": {"this_property": ["r²SCAN single point with independent-particle optics (8 atoms, 540 k-points, 62 empty bands, k·p interpolation between the k-points): 25 min on 4 vCPUs (AMD EPYC)."]}}